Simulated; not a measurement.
{"formula": "HfS2", "space_group": "P2_1/m", "property": "band gap", "method": {"name": "HSE06, without phonons or spin–orbit coupling, but for the values that name the coupling", "program": "dft", "known_error": "In our tests on 150 semiconductors to which it gave 1 to 4 eV, HSE06 missed the measured gap by 0.3 eV on average, and was up to about 1 eV too narrow in ionic ones."}, "notes": ["HSE06's band edges were sought on its k-mesh, at points where the ground state's bands lie at or near their edges, and where its own levels pointed to a narrower gap. So a place that symmetry doesn't fix is usually taken from those bands, and is only rough.", "The change that spin–orbit coupling makes to the gap is from HSE06 made self-consistent with it.", "Coordinates of k are in the reciprocal axes of the conventional cell."], "values": {"band_gap_eV": 1.96, "gap_type": "indirect", "valence_top_at": "near k = (0.13, 0, −0.47)", "conduction_bottom_at": "zone-boundary point k = (0.5, 0, 0)", "least_direct_gap_eV": 2.24, "least_direct_gap_at": "near k = (0.45, 0, −0.03)", "band_gap_with_spin_orbit_eV": 1.97, "least_direct_gap_with_spin_orbit_eV": 2.25}, "measured": ["Measured on HfS2 (P-3m1): band gap 1.9 eV.", "Measured on HfS2 (C6): band gap 1.96 eV (indirect).", "Measured on HfS2 (1T, CdI2-type, P-3m1): band gap 1.99 eV (300 K, optical absorption)."], "structure": {"cell": {"a": 5.064, "b": 3.813, "c": 6.559, "beta": 107.84}, "sites": [["Hf", "2e", 0.1412, 0.25, 0.274], ["S", "2e", 0.7253, 0.25, 0.4321], ["S", "2e", 0.7335, 0.25, 0.9334]], "relaxed_in": "r²SCAN", "starting_structure": "a calculated one from the Alexandria database"}, "ground_state": {"method": "r²SCAN", "program": "dft", "energy_above_hull_meV_per_atom": 80, "band_gap_eV": 1.46, "band_gap_with_spin_orbit_eV": 1.47, "magnetic_order": "none"}, "notes_on_the_results": {"notes": ["The remaining notes are on the crystal's structure and ground state.", "The crystal lies 80 meV per atom above another structure of this formula, one from the Materials Project in space group P-3m1."]}, "run_times": {"this_property": ["HSE06 single point with band energies, 2 runs (6 atoms): 11 s (36 k-points, bands at 3 k-points) and 21 s (120 k-points, bands at 8 k-points) on 16 vCPUs (AMD EPYC).", "HSE06+SOC single point with band energies (6 atoms, 36 k-points, bands at 3 k-points): 42 s on 16 vCPUs (AMD EPYC).", "Together these used 20 vCPU-minutes."]}}